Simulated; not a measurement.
{"formula": "Ga8BiAs7", "space_group": "F-43m", "property": "orbital make-up of the electronic states", "method": {"name": "r²SCAN, with Löwdin's projections of the states", "program": "our DFT code", "known_error": "In our tests on 61 crystals, our DFT code and VASP agreed within 0.05 eV on a centre and 1 point on a share nine times in ten, but another choice of orbitals often changes a share by 10 to 60% of itself, and typically moves a centre by 0.1 eV, or by 0.3 for an early metal's d and 0.7 for a metal's p."}, "notes": ["Our DFT code projects the states on free atoms' orbitals, made orthogonal by Löwdin's method, and our own script averages over energy, so counts and shares are approximate.", "A shell's centre is the mean energy of the middle 80% of its filled states, over all its element's atoms, and its marks are the means around their 10% and 90% points. Its count includes its share of the bonds, so a formally empty shell has one too.", "Energies are from the valence-band top, and states are counted down to −17 eV. A shell may have gaps between its marks, so its centre is a mean and needn't be a level. Weight in a distant band can pull a mark far out, and the centre too.", "The shares of the highest filled and the lowest empty state are means over any states that are degenerate with them. Those within 0.3 eV can differ, since a flatter band nearby can outweigh that state.", "The rest of the states lies in shells that aren't named, such as most elements' outer s, or in no orbital, as between the atoms.", "These states are calculated without spin–orbit coupling, which would split Bi 6p, and could mix or swap the make-up of the band edges.", "The remaining notes are on the crystal's structure and ground state.", "Without spin–orbit coupling, the gap in r²SCAN of a compound of Pb, Bi or Po can be far wider than the real one, as it is in PbTe and Bi₂Te₃.", "With spin–orbit coupling a gap in r²SCAN is usually too narrow, so it needn't be nearer the real one than the gap without."], "caution": "Some of these results are doubtful; see the notes after them.", "values": {"filled_shells": {"Ga 4s": {"electrons_per_atom": 1.1, "centre_eV": -7.11, "lower_mark_eV": -12.1, "upper_mark_eV": -3.8}, "Ga 4p": {"electrons_per_atom": 1.9, "centre_eV": null, "lower_mark_eV": null, "upper_mark_eV": -1.4}, "Bi 6s": {"electrons_per_atom": 1.5, "centre_eV": -10.92, "lower_mark_eV": -12.5, "upper_mark_eV": -6.6}, "Bi 6p": {"electrons_per_atom": 3.4, "centre_eV": -2.55, "lower_mark_eV": -6.5, "upper_mark_eV": -0.6}, "As 4s": {"electrons_per_atom": 1.4, "centre_eV": -11.28, "lower_mark_eV": -12.9, "upper_mark_eV": -7.0}, "As 4p": {"electrons_per_atom": 3.6, "centre_eV": -3.35, "lower_mark_eV": -6.7, "upper_mark_eV": -1.3}}, "shares_within_0.3_eV_of_the_valence_band_top_percent": {"As 4p": 53, "Bi 6p": 25, "Ga 4p": 19, "the rest": 2}, "shares_within_0.3_eV_of_the_conduction_band_bottom_percent": {"Ga 4s": 48, "As 4s": 31, "As 4p": 10, "Ga 4p": 9, "the rest": 1}, "shares_of_the_highest_filled_state_percent": {"As 4p": 56, "Bi 6p": 26, "Ga 4p": 16, "the rest": 2}, "shares_of_the_lowest_empty_state_percent": {"Ga 4s": 56, "As 4s": 37, "Ga 4p": 5, "As 4p": 1, "the rest": 1}}, "structure": {"cell": {"a": 11.507}, "sites": [["Ga", "16e", 0.1312, 0.1312, 0.1312], ["Ga", "16e", 0.6246, 0.6246, 0.6246], ["Bi", "4a", 0, 0, 0], ["As", "4b", 0.5, 0.5, 0.5], ["As", "24g", 0.0001, 0.25, 0.25]], "relaxed_in": "r²SCAN", "starting_structure": "an ordered model of a disordered alloy, made by putting other elements into a structure from the Materials Project or the Crystallography Open Database and relaxing it with the learned potential PET-OMat"}, "ground_state": {"method": "r²SCAN", "program": "our DFT code", "energy_above_hull_meV_per_atom": 37, "magnetic_order": "none"}, "notes_on_the_results": {"notes": ["Part of Ga 4p lies far down, among the s bands, which pull its lower mark down to −11.6 eV, and can pull its centre too, which comes out at −4.60 eV, so neither is given as a value.", "At the conduction-band bottom the band is so light that few k-points lie near it, so the shares within 0.3 eV of it may be off by 10 points."]}, "run_times": {"this_property": ["Our DFT code, r²SCAN single point with density of states (16 atoms, 5×5×5 k-mesh, 9×9×9 k-mesh for the density of states): 25 s on 16 vCPUs (AMD EPYC)."]}}